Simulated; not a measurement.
{"formula": "SrCa4S5", "space_group": "C2/m", "property": "relaxed structure and formation energy", "method": {"name": "r²SCAN", "program": "dft", "known_error": "On compounds other than oxides and halides in our tests, it missed measured formation enthalpies by 0.06 eV per atom and volumes by 1.6% on average. Its competing phases and elements may have used one too. Put on one zero, their energies agreed within 0.13 meV per atom in nine of ten, but about one magnetic run in fifty ended in another state."}, "notes": ["A learned potential took the relaxation's first steps, and DFT finished it. No distortion of lower symmetry was looked for, except any that an order of spins or orbitals brings, so the crystal may be unstable against one.", "The hull is built from a list of measured and predicted phases of these elements, in the same method. Most of those were relaxed by a learned potential and then loosely by DFT, which in a few left the potential's cell as it was.", "A label such as Ca1 counts that element's sites, in the structure's order.", "The formation energy is relative to fcc Sr (ferromagnetic in r²SCAN, unlike the real metal; the moments lower that metal by about 8 meV per Sr atom), fcc Ca and orthorhombic S₈.", "Our list of phases has no other structure of this formula, so none was compared.", "The gap in r²SCAN is typically 20 to 30% too narrow, by our tests."], "values": {"formation_energy_eV_per_atom": -2.45, "energy_above_hull_meV_per_atom": 11, "cohesive_energy_eV_per_atom": 4.94, "band_gap_eV": 2.82, "gap_is_direct": false, "least_direct_gap_eV": 3.35, "density_g_per_cm3": 2.83, "volume_Å3_per_atom": 23.99, "magnetic_order": "none", "dimensions_of_bonding": 3, "is_polar": false, "nearest_neighbours_Å": {"Ca–S": 2.82, "Sr–S": 2.94}, "neighbours": {"Sr": "6 S (2 at 2.94 and 4 at 2.95 Å) [SrS₆ octahedron]", "Ca1": "6 S at 2.83 to 2.91 Å [CaS₆ octahedron]", "Ca2": "6 S (1 at 2.82, 2 at 2.87 and 3 at 2.89 Å) [CaS₆ octahedron]", "S1": "6 Ca at 2.87 Å", "S2": "5 Ca (1 at 2.82, 2 at 2.88 and 2 at 2.89 Å) and 1 Sr at 2.94 Å", "S3": "4 Ca (2 at 2.83, 1 at 2.89 and 1 at 2.91 Å) and 2 Sr at 2.95 Å"}, "lowest_mixture_of_other_formulas": [{"formula": "CaS", "space_group": "Fm-3m", "share_of_atoms": 0.8, "formation_energy_eV_per_atom": -2.461, "structure_is_from": "the Materials Project"}, {"formula": "SrS", "space_group": "Fm-3m", "share_of_atoms": 0.2, "formation_energy_eV_per_atom": -2.464, "structure_is_from": "the Materials Project"}], "energy_above_that_mixture_meV_per_atom": 11}, "structure": {"cell": {"a": 13.527, "b": 4.077, "c": 9.996, "beta": 119.49}, "sites": [["Sr", "2a", 0, 0, 0], ["Ca", "4i", 0.2001, 0, 0.7967], ["Ca", "4i", 0.4008, 0, 0.5986], ["S", "2c", 0, 0, 0.5], ["S", "4i", 0.203, 0, 0.3069], ["S", "4i", 0.3954, 0, 0.1051]], "relaxed_in": "r²SCAN", "before_relaxation": {"source": "a calculated one from the Alexandria database", "space_group": "C2/m", "cell": {"a": 13.571, "b": 4.091, "c": 10.029, "beta": 119.47}, "sites": [["Sr", "2a", 0, 0, 0], ["Ca", "4i", 0.2, 0, 0.7967], ["Ca", "4i", 0.4008, 0, 0.5985], ["S", "2c", 0, 0, 0.5], ["S", "4i", 0.203, 0, 0.3069], ["S", "4i", 0.3953, 0, 0.1051]]}}, "notes_on_the_results": {"notes": ["Through its 6 S, Sr shares edges with 2 Sr and 10 Ca, and corners with 6 Ca. Through its 6 S, Ca1 shares edges with 3 Sr and 9 Ca, and corners with 2 Sr and 4 Ca (Ca–S–Ca 176 to 180°). Through its 6 S, Ca2 shares edges with 2 Sr and 10 Ca, and corners with 1 Sr and 5 Ca (Ca–S–Ca 176 to 180°).", "The relaxed crystal is itself among the listed phases, one from Alexandria.", "No moments survive from a start with parallel spins.", "The band gap is indirect, from Γ to the zone-boundary point k = (1, 0, 0). The least direct gap lies at a point near k = (0.73, 0, −0.03). Here k is in the reciprocal axes of the conventional cell."]}, "run_times": {"relaxation_and_ground_state": ["The learned potential PET-MAD, first guess at the structure, which DFT may not use (10 atoms): 11 s on 4 vCPUs (AMD EPYC).", "r²SCAN single point, 2 runs (10 atoms): 14 s (48 k-points, spin-polarised) and 20 s (180 k-points) on 4 vCPUs (AMD EPYC).", "r²SCAN relaxation (10 atoms, 48 k-points, 4 steps): 17 s on 4 vCPUs (AMD EPYC).", "r²SCAN single point with band energies (10 atoms, 48 k-points, bands at 89 k-points): 9 s on 16 vCPUs (AMD EPYC).", "r²SCAN single point with band energies (10 atoms, 48 k-points, bands at 39 k-points): 19 s on 4 vCPUs (AMD EPYC).", "Together these used 7.8 vCPU-minutes."]}}